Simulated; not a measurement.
{"property": "capture of carriers at a defect's level", "host": "zinc-blende AlAs", "formula": "AlAs", "space_group": "F-43m", "defect": "Mn on a site of Al", "symbol": "Mn_Al", "level": "(+1/0)", "series": ["Capture at the levels of Mn_Al in zinc-blende AlAs", "Capture at the (+1/0) level of Mn_Al in zinc-blende AlAs, alone and with a neighbouring defect", "Capture at the (+1/0) level of defects on a site of Al in zinc-blende AlAs", "Capture at the (+1/0) level of Mn on a cation's site, in several hosts"], "method": "Every value is calculated by DFT, and not measured, in our plane-wave PAW DFT code. Each is under its method's name: the screened hybrid HSE06; DD-r²SCAN, which is r²SCAN with a share of 1/ε∞ = 0.121 of unscreened exact exchange; the middle-range hybrid HISS; or plain r²SCAN, whose gap is too narrow. The cell has 216 sites, on r²SCAN's lattice, with a shifted 2×2×2 k-mesh and smooth cutoffs centred on 360 eV (HSE06 and HISS) and 480 eV (DD-r²SCAN and r²SCAN). The defect's runs and the band edges take large frozen cores for As. Each charge's start came from a search of many sites, shapes and spins in r²SCAN and HSE06. HSE06 relaxed those starts. To find two states that a downhill path joins, one charge's structure is then given the other charge and relaxed. Each method relaxed both states at those spins, and followed each along the line through the minima, with closed shells kept unpolarised. Lower electronic states were searched for at both minima's structures, and not at the other points. The points take a looser SCF tolerance than the default, which moved a test's energy by under 0.2 meV. Where the carrier leaves its orbital on the defect, the difference of the two curves is extended as a straight line. Levels have Kumagai and Oba's correction (Phys. Rev. B 89, 195205), and count from that method's own band edges. The ions beyond the cell are added, as a second vibration that a point charge displaces, to the relaxation energies, Huang–Rhys factors, light, barriers and cross-sections. Cross-sections follow Alkauskas, Yan and Van de Walle (Phys. Rev. B 90, 075202), on each method's anharmonic curves. All take HSE06's electron–phonon coupling with the bands within 26 meV of the edge, uncorrected for the cell's charge, and a point charge's Sommerfeld factor at HSE06's harmonic mean mass. That analysis is by our own code. There is no spin–orbit coupling, dispersion term, vibrational entropy or narrowing of the gap by vibrations.", "lab_check": {"result": "This kind missed most of the marks that were set before it was compared with measurements. Only its levels passed. The figures are HSE06's, mostly for Si, Ge and GaN, and no gate oxide or silicon nitride was checked.", "levels": "Passed in HSE06 and DD-r²SCAN, and missed in the other two. 55 of 57 were found, and missed by 0.13 eV on average (10% of the gap), and by up to 0.67. DD-r²SCAN's missed by 0.13, HISS's by 0.18 and r²SCAN's by 0.28. Differences within a host missed by 0.14 eV, which is 90% of their mean size, though those over 0.2 eV had the right sign in 93% of pairs. The only three in oxides (Ga₂O₃ and ZnO) were all about 0.4 eV too shallow (34 to 71% of their depth). HSE06's gaps of GaN and AlN are 8% too narrow, and the other hybrids' 5 to 16% too wide. Oxides' gaps may be further off.", "relaxation_energies": "Missed. 20 were too large by 0.17 eV on average (53% of the measured mean), as an offset and not a factor, and the other hybrids' were larger still. In GaN about 0.07 eV of that comes from how the measured ones are defined. Changes within a host were good to 28%, and those over 0.1 eV had the right sign in 96% of pairs. Ten phonon energies were 37% too low, largely as they leave out the ions beyond the cell.", "light": "Missed. All 16 energies were too low, by 0.45 eV on average (17%; DD-r²SCAN's missed by 12% and HISS's by 11%) and by up to 1.3 in ZnO, though changes over 0.2 eV within a host all had the right sign. Ten widths in GaN were within 11% on average, but their order was unreliable.", "cross_sections": "Missed badly. 30 of 44 got a value. The 16 that release under three times their relaxation energy were off by a median factor of 10, and by up to 10⁵. The other 14 were off by a median factor of about 6,000, and by up to 10¹⁰ or more, nearly all too low, as were all 7 at attractive centres.", "barriers": "Missed. The cross-sections' own had a value for only 11, which missed by 0.02 eV on average, or as much as their size. Of the 16 classical barriers on the curves, 8 were under 0.1 eV, and the rest were 0.12 to 2.3 eV. So a high barrier or a small cross-section here doesn't show that the real capture is slow."}, "known_error": "A random sample, of 69 levels of 25 defects, was repeated in HSE06 in a cell about twice as large, at one k-point. In gaps over 2 eV the levels moved by 0.3% of the gap on average, the relaxation energies by 1.5% of their mean and the barriers by 5% of theirs. In narrower gaps those were 1.3%, 7% and 27%, the last mostly in a few cases. Cross-sections typically moved under twofold, but at worst by over 10⁵ (in Ge). By the later, fuller set of those repeats, about one in nine distances between the minima, and one in seven Huang–Rhys factors, moved by 10% or more. Searching 26 crossings in all coordinates changed their barriers by about 20% of their mean, and lowered 5 by over 0.1 eV. In a small cell, VASP's HSE06 repeated 172 sums of the two relaxation energies to 0.3% of their mean in the wider gaps, and to 0.5% in the narrower. In one more it ended in another electronic state, and was 55% higher. A barrier that rests on an extended curve is rough. Searching 47 defects again, with three times the random moves, found a state that was over 0.1 eV lower at 5 of their 154 stable charges (3%), all in oxides.", "definitions": "Q is the mass-weighted distance along the straight line from the higher charge's minimum (x = 0) to the lower's (x = 1). A charge's relaxation energy is its energy at the other's structure above its own minimum. Its phonon energy is from the cell's curvature along Q about that minimum, and its Huang–Rhys factor counts the phonons in its relaxation. A barrier on the curves is the least classical energy at which the two states meet, with the carrier at its band's edge. Tunnelling or a crossing off the line can make a real activation energy far lower, and a repulsive centre's field adds to it. Marcus's is (released − λ)²/4λ, for the mean relaxation energy λ, where the two are within twofold. A capture is inverted if it releases more than the final charge's relaxation energy. Light's energies are vertical ones, between the level and that band's edge. They're given where they lie in the gap and both charges keep the carrier on the defect, and don't show that it glows. A width is at half height, for a Gaussian. It takes one vibration along the line for all those in the cell, and so is narrower than they would give wherever soft and stiff ones both take part. A cross-section is for direct capture by many phonons alone, into one final structure, and is the coefficient over √(3kT/m), with the density-of-states mass. It leaves out capture through excited or hydrogen-like states, other vibrations, Auger capture and light, so a real one can be far larger. The carrier is taken to be in its band, though many oxides trap holes by themselves. A host's atom between the sites, with an empty site beside it, has sometimes just swung aside by about 1 Å, with its bonds whole. A small v is a vacancy.", "notes_with_values_in_HSE06_unless_they_name_another_method": ["Some of these results are doubtful; see the notes after them."], "band_gap_eV": {"HSE06": 2.08, "DD-r²SCAN": 2.35, "HISS": 2.38, "r²SCAN": 1.81}, "level_above_valence_band_eV": {"HSE06": 0.02, "DD-r²SCAN": 0.12, "HISS": 0.03, "r²SCAN": 0.05}, "distance_between_the_minima_u½Å": {"HSE06": 1.58, "DD-r²SCAN": 1.57, "HISS": 1.82, "r²SCAN": 2.22}, "longest_move_of_an_atom_Å": {"HSE06": 0.07, "DD-r²SCAN": 0.07, "HISS": 0.07, "r²SCAN": 0.08}, "part_of_each_relaxation_energy_from_ions_beyond_the_cell_eV": 0.03, "states": [{"charge": 1, "net_spin_μB": 3, "structure_in_HSE06": "One Mn lies on a 4-fold site of Al, with 4 As at 2.48 to 2.54 Å.", "relaxation_is_a_rough_one_from_an_extended_curve_in": "HSE06, DD-r²SCAN and HISS", "relaxation_energy_eV": {"HSE06": 0.08, "DD-r²SCAN": 0.1, "HISS": 0.12, "r²SCAN": 0.06}, "phonon_energy_meV": {"HSE06": 15, "DD-r²SCAN": 16, "HISS": 16, "r²SCAN": 8}, "Huang_Rhys_factor": {"HSE06": 4.3, "DD-r²SCAN": 5.1, "HISS": 6.4, "r²SCAN": 5.1}}, {"charge": 0, "net_spin_μB": 4, "structure_in_HSE06": "One Mn lies on a 4-fold site of Al, with 4 As at 2.50 to 2.57 Å.", "relaxation_is_a_rough_one_from_an_extended_curve_in": "HISS", "relaxation_energy_eV": {"HSE06": 0.11, "DD-r²SCAN": 0.12, "HISS": 0.17, "r²SCAN": 0.08}, "phonon_energy_meV": {"HSE06": 17, "DD-r²SCAN": 18, "HISS": 20, "r²SCAN": 13}, "Huang_Rhys_factor": {"HSE06": 5.5, "DD-r²SCAN": 5.7, "HISS": 7.8, "r²SCAN": 4.6}}], "electron_capture": {"reaction": "Mn_Al(+1) + e⁻ → Mn_Al(0)", "centre": "attractive", "energy_released_eV": {"HSE06": 2.07, "DD-r²SCAN": 2.23, "HISS": 2.34, "r²SCAN": 1.76}, "barrier_rests_on_an_extended_curve_in": "HSE06, DD-r²SCAN, HISS and r²SCAN", "barrier_on_the_curves_eV": {"HSE06": "over 2.5", "DD-r²SCAN": "over 2.5", "HISS": "over 2.5", "r²SCAN": "over 2.5"}, "Marcus's_barrier_eV": {"HSE06": "over 2.5", "DD-r²SCAN": "over 2.5", "HISS": "over 2.5", "r²SCAN": "over 2.5"}, "emitted_light_eV": {"HSE06": 1.95, "DD-r²SCAN": 2.11, "r²SCAN": 1.68}, "its_width_at_0_K_eV": {"HSE06": 0.11}, "doubts_on_the_cross_section": "In HSE06 the capture releases over three times its relaxation energy, where one vibration gives far too little, and other routes usually take over. The coupling is that of one of several orbitals of nearly the same energy, so the carrier's own may differ. An attractive centre often captures much faster through its hydrogen-like states.", "direct_multiphonon_cross_section_at_300_K_cm²": {"HSE06": "under 1e-24", "DD-r²SCAN": "under 1e-24", "HISS": "under 1e-24", "r²SCAN": "under 1e-24"}, "in_HSE06": {"coupling_eV_per_u½Å": 0.0016, "coupling_taken_at": "Mn_Al(+1)", "Sommerfeld_factor_at_300_K": 8.8}}, "hole_capture": {"reaction": "Mn_Al(0) + h⁺ → Mn_Al(+1)", "centre": "neutral", "energy_released_eV": {"HSE06": 0.02, "DD-r²SCAN": 0.12, "HISS": 0.03, "r²SCAN": 0.05}, "barrier_rests_on_an_extended_curve_in": "DD-r²SCAN", "barrier_on_the_curves_eV": {"HSE06": 0.02, "DD-r²SCAN": 0.0, "HISS": 0.02, "r²SCAN": 0.0}, "Marcus's_barrier_eV": {"HSE06": 0.02, "DD-r²SCAN": 0.0, "HISS": 0.02, "r²SCAN": 0.0}, "absorbed_light_that_frees_the_carrier_eV": {"HSE06": 0.13, "DD-r²SCAN": 0.24, "r²SCAN": 0.13}, "doubts_on_the_cross_section": "A value over 4.5e-14 cm² passes what s-wave scattering allows at 300 K, so it only shows that the capture is very fast.", "direct_multiphonon_cross_section_at_300_K_cm²": {"HSE06": 1.4e-14, "DD-r²SCAN": 5.2e-14, "HISS": 1.4e-14, "r²SCAN": 1.2e-13}, "its_range_among_the_hybrids_in_decades": 0.6, "in_HSE06": {"coupling_eV_per_u½Å": 0.029, "coupling_taken_at": "Mn_Al(+1)", "Sommerfeld_factor_at_300_K": 1.0, "coefficient_at_300_K_cm³_per_s": 1.7e-07, "cross_section_cm²": {"150 K": 1.8e-14, "450 K": 1.2e-14}, "its_activation_energy_near_300_K_eV": -0.01}}, "agreement_between_methods": {"the_level_lies": {"in the gap's lower half": "HSE06, DD-r²SCAN, HISS and r²SCAN"}, "the_lower_barrier_on_the_curves_is": {"the hole's": "HSE06, DD-r²SCAN, HISS and r²SCAN"}, "the_electron's_capture_is": {"inverted": "HSE06, DD-r²SCAN, HISS and r²SCAN"}, "the_hole's_capture_is": {"not inverted": "HSE06, HISS and r²SCAN", "inverted": "DD-r²SCAN"}, "range_of_λ_among_the_hybrids_as_percent_of_its_mean": 40}, "atoms_in_HSE06": {"orbital_that_takes_the_carrier": "By Löwdin's projections at x = 0.5 and one k-point, which can make like atoms differ, it has 18% on As3 (mostly p), 17% on As2 (mostly p) and 6% on Mn1 (mostly d), and 21% on the half of the atoms that is furthest from the defect.", "bonds_and_near_distances_that_change_most_Å_from_+1_to_0": ["Al1–As2 2.485 → 2.431", "Al2–As3 2.485 → 2.431", "As1–Mn1 2.477 → 2.504", "As4–Mn1 2.544 → 2.571", "Al3–As3 2.453 → 2.431", "As5–Al4 2.471 → 2.449"], "columns": "atom | place at x = 0, in Å from the defect's middle | move to x = 1, in Å | moments at x = 0 and 1, in μB | Bader charges likewise", "nearest_atoms": ["Mn1 | 0.00 0.00 0.00 | -0.01 0.03 0.00 | 4.22 4.35 | 0.96 0.98", "As1 | 1.39 -1.48 -1.42 | 0.01 -0.01 0.01 | -0.02 0.01 | -1.84 -1.89", "As2 | 1.36 1.50 1.48 | 0.03 -0.06 0.04 | -0.13 0.01 | -1.74 -1.88", "As3 | -1.49 1.49 -1.39 | -0.04 -0.05 -0.02 | -0.16 0.01 | -1.70 -1.89", "As4 | -1.49 -1.44 1.48 | -0.01 -0.01 0.01 | -0.21 -0.22 | -1.67 -1.67", "Al1 | 2.80 -0.01 2.85 | 0.04 0.03 0.03 | -0.01 0.01 | 2.06 2.08", "Al2 | -2.86 -0.02 -2.81 | -0.03 0.04 -0.03 | -0.01 0.01 | 2.06 2.08", "Al3 | -2.90 2.89 0.05 | 0.01 -0.02 -0.05 | 0.00 0.01 | 2.07 2.08", "As5 | -4.28 1.43 -4.22 | -0.04 0.00 -0.04 | -0.03 0.00 | -2.04 -2.08", "Al4 | -5.71 0.00 -5.65 | -0.02 0.01 -0.02 | -0.01 0.00 | 2.07 2.08"]}, "curves_in_HSE06": {"columns": "x | Q in u½Å | the cell's energy in eV above its own minimum, of Mn_Al(+1) | of Mn_Al(0). Brackets mark a point that the curve leaves out, as one charge's electrons are changing their state there or before it, and a dash one that wasn't obtained.", "points": ["-5.85 | -9.26 | 2.585 | –", "-4.28 | -6.77 | 1.394 | –", "-2.83 | -4.47 | 0.605 | –", "-1.48 | -2.34 | 0.162 | (0.293)", "0.00 | 0.00 | 0.000 | 0.085", "0.25 | 0.40 | 0.004 | 0.050", "0.50 | 0.79 | 0.015 | 0.022", "0.75 | 1.19 | 0.032 | 0.005", "1.00 | 1.58 | (0.050) | 0.000", "2.23 | 3.53 | (0.233) | 0.142", "3.55 | 5.61 | (0.714) | 0.602", "4.88 | 7.71 | – | 1.400", "6.28 | 9.93 | – | 2.596"]}, "host_crystal": {"primitive_cell_Å": ["2.8394 -2.8394 0.0000", "-2.8394 0.0000 -2.8393", "2.8394 2.8394 0.0000"], "supercell_matrix": [[-3, -6, -3], [-3, 0, 3], [-3, 0, -3]], "nearest_image_Å": 17, "means_over_directions_in_r²SCAN": {"optical_permittivity": 8.26, "static_permittivity": 10.3, "mean_longitudinal_optical_phonon_meV": 49}, "masses_of_one_band_and_valley_in_HSE06": {"electron": {"density_of_states": 0.35, "harmonic_mean": 0.31}, "hole": {"density_of_states": 0.94, "harmonic_mean": 0.25}}}, "notes_on_the_results": {"notes_with_values_in_HSE06_unless_they_name_another_method": ["Mn_Al(+1) has opposed moments, and may be a broken-symmetry stand-in for its true spin state.", "In DD-r²SCAN and r²SCAN the carrier changes its orbital on the defect between the minima. The curves keep to one orbital, so barriers beyond that change are less sure."]}, "run_times": ["HSE06 relaxation and search for lower electronic states in our DFT code, 3 runs (216 atoms): 84 to 102 s each on one H100.", "HSE06 in our DFT code: both charges' relaxations, the points of both curves, and the searches for lower electronic states (216 atoms): 775 s on one H100.", "HSE06 relaxation of the perfect supercell, and band edges in the primitive cell, in our DFT code (216 atoms): 20 s on one H100.", "HSE06 electron–phonon couplings with the band edges in our DFT code (216 atoms): 221 s on one H100.", "DD-r²SCAN in our DFT code: both charges' relaxations, the points of both curves, and the searches for lower electronic states (216 atoms): 1,213 s on one H100.", "DD-r²SCAN relaxation of the perfect supercell, and band edges in the primitive cell, in our DFT code (216 atoms): 24 s on one H100.", "HISS in our DFT code: both charges' relaxations, the points of both curves, and the searches for lower electronic states (216 atoms): 879 s on one H100.", "HISS relaxation of the perfect supercell, and band edges in the primitive cell, in our DFT code (216 atoms): 25 s on one H100.", "r²SCAN in our DFT code: both charges' relaxations, the points of both curves, and the searches for lower electronic states (216 atoms): 6,294 s on 32 vCPUs (AMD EPYC 9755).", "r²SCAN relaxation of the perfect supercell, and band edges in the primitive cell, in our DFT code (216 atoms): 101 s on 32 vCPUs (AMD EPYC 9755)."]}